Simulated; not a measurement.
{"formula": "CaB12H12", "space_group": "C2/c", "property": "point defect", "of": {"defect": "H vacancy", "site": ["H", "8f", 0.2297, 0.4575, 0.3987]}, "method": {"name": "DD-RSH-CAM supercell at one k-point, with the atoms held where r²SCAN left them after a search in PBEsol, and corrected for its size", "program": "VASP 6.6.1, with our DFT code for the band gap and the permittivities, and pydefect 0.10.1 for the correction"}, "notes": ["Charges from +3 to −1 were calculated, in a supercell of 150 atoms whose images lie 12.1 Å apart. There, at one mean-value k-point, away from Γ, VASP relaxed ten defect structures with PBEsol, and then, with r²SCAN, the best at each charge that the defect held. A relaxation stops, often at its first step in the second functional, once it is predicted to gain under 4 meV more in the first or 8 meV in the second, and that gain is counted. One that runs out of steps may have up to 50 meV left. The size correction (after Kumagai and Oba) uses a static permittivity of 4.3 to 8.1 by axis. Of three sites it is on the one that is lowest at a charge of +1, by 0.04 and 0.06 eV in PBEsol. Its other charges were started only there, and on another site its levels may differ. Of the six sites that H has, only three were calculated.", "The remaining notes are on the crystal's structure and ground state.", "The gap in r²SCAN is typically 20 to 30% too narrow, by our tests."], "caution": "Some of these results are doubtful; see the notes after them.", "values": {"host_band_gap_eV": 7.98, "stable_charges": [1, 0, -1], "further_charges_may_be_stable": true, "transition_levels": [{"charges": "+1/0", "above_valence_band_eV": 3.42, "below_conduction_band_eV": 4.56}, {"charges": "0/-1", "above_valence_band_eV": 5.87, "below_conduction_band_eV": 2.11}]}, "structure": {"cell": {"a": 6.923, "b": 12.484, "c": 10.692, "beta": 90.61}, "sites": [["Ca", "4e", 0, 0.1703, 0.25], ["B", "8f", 0.0371, 0.163, 0.9066], ["B", "8f", 0.083, 0.0486, 0.8133], ["B", "8f", 0.0837, 0.2783, 0.8137], ["B", "8f", 0.1558, 0.2337, 0.6639], ["B", "8f", 0.1586, 0.0917, 0.6622], ["B", "8f", 0.2306, 0.163, 0.7995], ["H", "8f", 0.0679, 0.1628, 0.0167], ["H", "8f", 0.1055, 0.3378, 0.1625], ["H", "8f", 0.1448, 0.3599, 0.8573], ["H", "8f", 0.1481, 0.0309, 0.3612], ["H", "8f", 0.2297, 0.4575, 0.3987], ["H", "8f", 0.2347, 0.2155, 0.3988]], "relaxed_in": "r²SCAN", "starting_structure": "a calculated one from the Materials Project"}, "ground_state": {"method": "r²SCAN", "program": "our DFT code", "energy_above_hull_meV_per_atom": 0, "magnetic_order": "none"}, "notes_on_the_results": {"notes": ["VASP then ran DD-RSH-CAM on three of the defect's structures and on the perfect cell, with the atoms held. Those are the states that were stable in r²SCAN or might become so, and the hybrid hasn't tested any other charge. The valence-band top is the perfect cell's highest level, moved by r²SCAN's step from its k-point to the true top, and the gap of 8.0 eV is DD-RSH-CAM's by our DFT code. DD-RSH-CAM's share of exact exchange falls from 100% at short range to 32% at long range, which is the inverse of the crystal's electronic permittivity, and is half way between at 0.4 Å.", "As the Fermi level rises through the gap, the defect's charge seems to go from +1 to 0, then −1. (+1/0) lies 3.42 eV above the valence-band top and 4.56 eV below the conduction-band bottom. (0/−1) lies 5.87 eV above the valence-band top and 2.11 eV below the conduction-band bottom.", "Counting from the valence-band top, the study from r²SCAN's energies, in HSE06's gap of 6.4 eV, has (+1/0) at 2.61 eV; (0/−1) at 5.01 eV. That puts (+1/0) 3.77 eV and (0/−1) 1.37 eV below HSE06's conduction-band bottom.", "At a charge of +1, its nearest B (at first 1.19 Å away) moves about 0.3 Å outwards. At a charge of 0, with one unpaired electron and 76% of the atoms' spin on one B, its nearest B (at first 1.19 Å away) moves about 0.15 Å outwards. At a charge of −1, its nearest B (at first 1.19 Å away) moves about 0.1 Å outwards.", "The study in r²SCAN has these doubts, which the hybrid hasn't tested. A separate search, for the crystal's doping limits, found this defect lower, with a formation energy at the valence-band top of 6.45 eV at a charge of −1, though perhaps on another site. So a stable charge or a level may be missing or wrong here."], "on_the_method": {"known_error": "This sort of defect wasn't checked systematically, but donors' levels deeper than 0.1 eV were 0.4 eV from measured ones on average, and anion vacancies' 0.2 eV."}}, "run_times": {"this_property": ["Our DFT code, r²SCAN DFPT permittivity and Born charges with their ground state (50 atoms, 24 k-points, further k-points of its own for the field's response): 22 s on 16 vCPUs (AMD EPYC).", "Our DFT code, RPA@r²SCAN dielectric matrix at one q-point with its ground state (50 atoms, 3 k-points, 1,927 empty bands, 150 eV screening cutoff): 80 s on 16 vCPUs (AMD EPYC).", "Our DFT code, DD-RSH-CAM single point (50 atoms, 18 k-points): 82 s on 16 vCPUs (AMD EPYC).", "Our DFT code, DD-RSH-CAM's screened stand-in single point with band energies (50 atoms, 18 k-points, bands at 3 k-points): 2.5 min on 16 vCPUs (AMD EPYC).", "Our DFT code, r²SCAN single point, 2 runs (50 atoms): 9 s (24 k-points) and 12 s (81 k-points) on 16 vCPUs (AMD EPYC).", "Our DFT code, HSE06 single point with band energies (50 atoms, 18 k-points, bands at 3 k-points): 2.2 min on 16 vCPUs (AMD EPYC).", "Our DFT code, r²SCAN single point with band energies (50 atoms, 48 k-points, bands at 4 k-points): 9 s on 16 vCPUs (AMD EPYC).", "Our DFT code, r²SCAN DFPT Γ-point phonons, permittivity and Born charges with their ground state (50 atoms, 24 k-points, further k-points of its own for the field's response): 82 s on 16 vCPUs (AMD EPYC).", "pydefect, finite-size charge corrections, 11 runs: 2 to 4 s each on 4 vCPUs, summing to 32 s.", "Its runs, timed or not, include those on the perfect crystal, and the semilocal search for the defect's structures."]}}